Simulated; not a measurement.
{"formula": "Eu(OH)Br", "space_group": "C2/m", "property": "band gap", "method": {"name": "HSE06, without phonons or spin–orbit coupling", "program": "our DFT code", "known_error": "In our tests on three rock-salt chalcogenides of divalent europium, HSE06's gap was 1 to 1.5 eV narrower than the measured one, and we have no test on its other compounds."}, "notes": ["The least direct gap is taken within one spin.", "With divalent europium this gap depends on the code: VASP's is usually about 0.3 eV narrower than our DFT code's.", "HSE06's band edges were sought on its k-mesh, at points where the ground state's bands lie at or near their edges, and where its own levels pointed to a narrower gap. So a place that symmetry doesn't fix is usually taken from those bands, and is only rough.", "HSE06 with spin–orbit coupling isn't set up here for magnets.", "Coordinates of k are in the reciprocal axes of the conventional cell.", "The remaining notes are on the crystal's structure and ground state.", "r²SCAN can make the volume of a compound of divalent Eu 5% too small.", "r²SCAN puts europium's filled 4f states too high, so the real gap may be much wider than r²SCAN's.", "r²SCAN can choose the wrong magnetic order, or give one to a crystal that really has none."], "caution": "The crystal's structure or ground state is in some doubt; see the notes after the results.", "structure": {"cell": {"a": 11.011, "b": 4.235, "c": 7.213, "beta": 107.3}, "sites": [["Eu", "4i", 0.198, 0, 0.2692], ["O", "4i", 0.3509, 0, 0.5967], ["H", "4i", 0.4413, 0, 0.6154], ["Br", "4i", 0.1062, 0, 0.8151]], "relaxed_in": "r²SCAN", "starting_structure": "a calculated one, made by putting other elements into a structure from the Materials Project or the Crystallography Open Database and relaxing it with the learned potential PET-OMat"}, "values": {"band_gap_eV": 2.37, "gap_type": "indirect, but nearly direct", "valence_top_at": "near k = (0.95, 0.36, −0.16)", "conduction_bottom_at": "Γ", "least_direct_gap_eV": 2.4, "least_direct_gap_at": "Γ", "band_gap_with_spin_orbit_eV": null}, "ground_state": {"method": "r²SCAN", "program": "our DFT code", "energy_above_hull_meV_per_atom": 0, "band_gap_eV": 0.49, "magnetic_order": "ferromagnetic"}, "notes_on_the_results": {"notes": ["Both edges belong to the majority spin.", "The remaining notes are on the crystal's structure and ground state.", "Going by its formulas, the lowest mixture of competing phases holds more trivalent Eu than the crystal does. r²SCAN binds that ion too weakly, and so puts the crystal too low against that mixture."]}, "run_times": {"this_property": ["Our DFT code, HSE06 single point with band energies (8 atoms, 50 k-points, bands at 5 k-points, spin-polarised): 36 s on 16 vCPUs (Intel Xeon)."]}}